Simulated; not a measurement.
{"material": "amorphous Si₇₀C₁₇B₁₃ at 2.531 g/cm³", "nominal_atomic_percent": {"B": 13.0, "C": 17.0, "Si": 70.0}, "how_its_cells_were_made": "Learned potentials (NEPs) cooled 6 melts of about 100 atoms (starting temperature 3000 to 3400 K) at 6.6 to 450 K/ps, at the stated density. Of several coolings of each, the amorphous one of lowest energy was annealed by the learned potential PET-MAD. The amorphous ones were 4 from NEP89 and 2 from the NEP fitted to PBEsol. VASP, in r²SCAN+rVV10 without spin, then relaxed each glass's atoms at 0 K. Springs hindered gas molecules from forming while it was hot. The density is an input. So fast a quench leaves far more dangling bonds than a real film has, and the composition may really crystallise or unmix.", "cell": "Number 6 of 6. One cell's values scatter about the glass's.", "atoms_in_the_cell": {"B": 14, "C": 17, "Si": 71}, "structure": {"method": "A learned potential's quench, last relaxed in r²SCAN+rVV10 by our DFT code.", "cubic_cell_side_angstrom": 11.552, "positions_angstrom": {"B": [[6.44, 8.39, 9.48], [6.57, 5.06, 9.81], [0.11, 9.15, 1.56], [0.31, 9.42, 11.46], [3.7, 6.41, 10.72], [10.2, 6.19, 0.5], [9.59, 6.48, 6.09], [8.22, 0.08, 7.53], [3.93, 4.74, 11.43], [7.81, 4.46, 11.15], [5.07, 2.12, 9.66], [3.63, 6.32, 9.04], [5.02, 5.5, 10.32], [9.57, 4.7, 11.21]], "C": [[5.39, 8.9, 4.29], [11.16, 8.31, 2.72], [3.67, 7.4, 6.18], [2.83, 5.5, 3.87], [1.4, 1.32, 6.19], [0.25, 10.09, 5.09], [4.97, 0.58, 4.11], [1.23, 10.11, 1.1], [2.18, 0.07, 3.23], [0.76, 6.93, 5.35], [3.95, 1.84, 1.46], [2.53, 8.56, 3.49], [3.15, 10.45, 5.84], [2.59, 4.51, 6.72], [4.56, 10.32, 1.76], [3.97, 1.67, 6.85], [3.08, 2.86, 4.12]], "Si": [[2.72, 10.02, 2.31], [8.6, 5.39, 7.4], [3.4, 3.35, 10.03], [6.9, 3.2, 0.93], [5.23, 7.73, 10.93], [3.54, 1.33, 3.24], [10.9, 5.8, 4.73], [2.25, 10.03, 7.54], [8.99, 7.69, 11.44], [9.31, 0.64, 5.91], [11.22, 1.99, 6.33], [11.4, 1.42, 10.32], [4.62, 0.17, 5.89], [0.25, 6.29, 8.96], [5.51, 10.5, 3.38], [10.58, 10.76, 10.51], [10.23, 10.82, 4.33], [9.39, 8.94, 3.28], [1.24, 4.09, 1.17], [10.69, 6.53, 2.4], [5.73, 8.95, 1.22], [11.27, 3.55, 4.55], [4.68, 3.64, 1.43], [8.29, 1.87, 8.43], [7.08, 0.96, 1.18], [1.0, 0.32, 1.78], [10.05, 4.79, 9.22], [8.21, 2.24, 4.65], [6.11, 4.88, 4.99], [2.41, 6.07, 5.6], [8.1, 9.29, 1.35], [8.48, 7.49, 4.83], [2.27, 2.04, 0.67], [0.36, 7.38, 11.12], [7.3, 3.46, 6.53], [2.22, 1.25, 9.96], [4.25, 4.25, 3.72], [6.5, 10.71, 6.94], [9.01, 11.31, 0.68], [3.52, 8.09, 7.98], [4.3, 4.94, 7.61], [7.31, 6.05, 3.36], [6.76, 0.86, 3.51], [7.07, 6.34, 11.3], [11.51, 9.67, 6.97], [3.14, 6.93, 2.73], [3.66, 8.85, 4.98], [4.47, 0.18, 10.01], [11.25, 7.35, 6.88], [4.88, 0.33, 0.73], [5.18, 2.73, 7.77], [9.6, 10.33, 8.36], [10.34, 0.68, 2.41], [6.66, 8.71, 5.65], [10.77, 3.22, 0.36], [5.44, 6.69, 6.38], [8.54, 4.83, 1.56], [1.68, 11.32, 5.01], [10.52, 2.63, 8.48], [1.72, 3.99, 3.49], [6.87, 6.6, 8.46], [5.46, 7.49, 2.98], [0.79, 8.46, 4.2], [6.83, 3.02, 9.96], [9.75, 2.96, 2.89], [2.13, 4.89, 8.58], [5.22, 9.74, 8.65], [2.7, 2.72, 5.92], [8.41, 8.49, 9.33], [2.45, 0.82, 7.7], [2.26, 6.19, 0.59]]}}, "density": {"method": "It's an input.", "g_per_cm3": 2.53}, "pressure": {"method": "The static pressure at that density, in r²SCAN+rVV10 by our DFT code.", "known_error": "It was within 1.5 GPa of VASP's in 19 films. It depends on the quench, and isn't a prediction of a deposited film's stress.", "gpa": -0.6}, "thermal_conductivity": {"method": "Calculated by the harmonic theory of Allen and Feldman, in r²SCAN+rVV10 without spin, by our plane-wave PAW DFT code. That relaxed the cell's atoms again at its volume, to 0.003 eV/Å, and found its force constants by perturbation theory, at 500 eV and the k-point (¼, ¼, ¼). They were interpolated to 4×4×4 wavevectors. The long-ranged forces of the Born charges are left out in this cell, where the filled and empty levels at that k-point, which may be a defect's, lie within 0.5 eV, and the levels there are smeared by 0.05 eV. A mode's diffusivity sums its couplings to the others by the heat flux, and we gave that sum's delta function a Gaussian's standard deviation of 1.3 meV, which is four spacings of the lower half of the modes. The modes have Bose–Einstein statistics, and the structure is frozen at every temperature. Anharmonicity, the long free paths of sound waves, any electrons' heat and a film's interfaces are left out.", "known_error": "It failed its check, and can read far too low. For 17 films of silicon nitride, silicon and carbon at room temperature, it gave a median 0.7 of the measured value, and 0.4 to 1.0 for eight in ten. It told them apart no better than one constant does. Hydrogenated silicon came out at a third of the measured value, and a bulk diamond-like carbon at under a tenth. Three carbon films read 0.8 to 1.5 at room temperature, and 0.4 to 0.9 at 100 K.", "cautions": ["Some of these results are doubtful; see the notes after them."], "at_300_k_w_per_m_k": 0.81, "along_x_y_and_z_at_300_k_w_per_m_k": [0.75, 0.9, 0.781], "by_temperature_w_per_m_k": {"100 K": 0.432, "150 K": 0.602, "200 K": 0.706, "250 K": 0.769, "300 K": 0.81, "400 K": 0.857, "500 K": 0.881, "600 K": 0.895}, "notes_on_the_results": {"cautions": ["In this cell, halving or doubling the Gaussian changes the value at 100 K by 16%."]}}, "run_times": ["r²SCAN+rVV10 relaxation, perturbation theory and Allen–Feldman sums in our DFT code (102 atoms): 688 s on 16 vCPUs (AMD EPYC)."]}